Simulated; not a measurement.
{"formula": "GeP", "space_group": "P-3m1", "property": "one free layer's structure and bands, and the energy to peel it off the crystal", "method": {"name": "r²SCAN+rVV10, with HSE06 for the gap that is marked so", "program": "dft", "known_error": "In our tests its exfoliation energies lay within the wide scatter of measurements for three crystals and 35% under the one measurement for a fourth, the gaps of 11 monolayers were on average a fifth narrower than tunnelling spectra give on a substrate (which itself narrows them), and the ionisation energies of three dichalcogenides were within 0.15 eV of the usual values on a substrate, so that with the narrow gaps their affinities came out 0.4 to 0.6 eV too large, while wide-gap BN's ionisation energy was 1.5 eV too small. Those tests were all without HSE06."}, "notes": ["Energies are for each Å² that the layer has in the crystal.", "The layer's values leave out spin–orbit coupling.", "The layer was relaxed with about 14 Å of vacuum between its images, keeping its symmetry, and wasn't tested for distortions or unstable vibrations. Its cell is converged to about 0.3% by its stress, with any steps made between relaxations in fixed cells.", "The space group and the ground state are the bulk crystal's, as are the sizes of the errors in the later notes, though their warnings about the method hold for the layer too."], "caution": "Some of these results are doubtful; see the notes after them.", "structure": {"free_layer": {"layer_group_in_its_standard_setting": "p-3m1", "cell": {"a": 3.631, "b": 3.631, "gamma": 120.0}, "columns": ["element", "x", "y", "height_Å"], "atoms": [["Ge", 0.6667, 0.3333, -2.254], ["Ge", 0.3333, 0.6667, 2.254], ["P", 0.0, 0.0, -1.092], ["P", 0.0, 0.0, 1.092]], "relaxed_in": "r²SCAN+rVV10"}, "bulk_crystal": {"cell": {"a": 3.762, "c": 6.39}, "sites": [["Ge", "2d", "1/3", "2/3", 0.1558], ["P", "2c", 0, 0, 0.3291]], "relaxed_in": "r²SCAN+rVV10", "starting_structure": "a calculated one from the Alexandria database"}}, "values": {"exfoliation_energy_meV_per_Å2": 30.0, "exfoliation_energy_meV_per_atom": 92, "exfoliation_energy_without_relaxing_the_layer_meV_per_Å2": 38.1, "layer_band_gap_eV": 1.02, "layer_gap_is_direct": false, "layer_least_direct_gap_eV": 1.28, "layer_valence_top_at": "Γ", "layer_conduction_bottom_at": "M", "layer_band_gap_hse06_eV": 1.39, "layer_ionisation_energy_eV": 5.55, "layer_electron_affinity_eV": 4.52, "layer_magnetic_order": "none", "layer_thickness_between_outermost_nuclei_Å": 4.51, "layer_strain_when_freed_percent": -3.5, "layer_spacing_in_the_crystal_Å": 6.39, "shortest_contact_between_layers_Å": 2.95}, "ground_state": {"method": "r²SCAN+rVV10", "program": "dft", "energy_above_hull_meV_per_atom": 78, "magnetic_order": "none"}, "notes_on_the_results": {"notes": ["Where the edges lie is less sure than the gap, since other valleys may come close.", "In HSE06, by the DFT code, at the same positions and without spin–orbit coupling, the layer's gap is 1.39 eV, indirect by 0.22 eV. The crystal's gap in HSE06 is zero.", "The shortest contact between the crystal's layers is Ge–Ge, which may be partly a chemical bond, unlike those in the van der Waals crystals of our tests.", "The remaining notes are on the crystal's structure and ground state.", "The crystal lies 78 meV per atom above another structure of this formula, a measured one (COD 1562070) in space group C2/m."]}, "run_times": {"this_property": ["r²SCAN+rVV10 single point, 7 runs (4 atoms): from 5 s (49 k-points, cell with vacuum) to 36 s (2,475 k-points) on 4 vCPUs (Intel Xeon), summing to 2.1 min.", "r²SCAN+rVV10 single point (4 atoms, 2,475 k-points): 17 s on 16 vCPUs (Intel Xeon).", "r²SCAN+rVV10 relaxation in a fixed cell, 4 runs (4 atoms, 225 k-points, cell with vacuum, 5 steps): 8 to 11 s each on 4 vCPUs (Intel Xeon), summing to 38 s.", "r²SCAN+rVV10 single point with band energies, 2 runs (4 atoms, 49 k-points, cell with vacuum): 8 s (bands at 13 k-points) and 10 s (bands at 39 k-points) on 4 vCPUs (Intel Xeon).", "HSE06 single point with band energies, 2 runs (4 atoms): 12 s (240 k-points, bands at 5 k-points) and 17 s (144 k-points, bands at 2 k-points) on 16 vCPUs (Intel Xeon).", "Together these used 25 vCPU-minutes."]}}